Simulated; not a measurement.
{"material": "Pnma NiGe(101) on Cmcm BaPd(010)", "family": "joints between two conductors", "design": {"substrate": "BaPd", "film": "NiGe", "fit": 1}, "method": "One abrupt interface between two stoichiometric slabs in vacuum, at 0 K, with the film strained to the substrate. Each crystal was relaxed beforehand in r²SCAN+rVV10 in VASP. The learned potential PET-MAD ranked its faces and endings, and with D3 chose the arrangement, and but for a ferromagnet set the film's thinning and inner displacements and each slab's far face, which DFT holds as they are. r²SCAN+rVV10 in our DFT code (PAW, 480 eV, dipole correction) relaxed up to 6 Å on each side of the interface, and the same atoms of each slab alone, for up to three pairs of endings. The values are those of the pair with the highest work of separation less what its two cuts cost in the potential.", "check_against_measurements": {"summary": "The works were compared with published values for 30 pairs. The 6 pairs of solid elements, whose values rest on estimated surface energies, were 0.27 J/m² off (root mean square), but the 24 of a metal on a carbide, nitride or boride, mostly measured as liquid drops and then raised by 28% (the median by which the solid metals' calculated surface energies exceed their liquids' measured surface tensions), were 1.3 J/m² too high on average, and their differences hardly beat predicting none (1.15 against 1.26 J/m²). The work functions of 41 faces, nearly all of elements, were 0.31 eV off, and 0.11 eV too low on average. Works between other compounds, and the distance, are unchecked. About a fifth of the library was added after this comparison: most of its magnets, ordered alloys and semimetals, every crystal of over 24 atoms, and those with Pr, Nd or a noble gas.", "properties": {"work of separation": {"bar": "missed, with an error in a change of 1.18 J/m², against a bar of 0.45 and 1.44 for predicting no change", "least_change_taken_as_resolved": "1.45 J/m²"}, "contact potential": {"bar": "missed, with an error in a change of 0.41 eV, against a bar of 0.30 and 0.82 for predicting no change", "least_change_taken_as_resolved": "0.45 eV"}}}, "warnings": ["Nothing tests whether the two crystals would react, or whether this interface could be grown. Other faces, endings or oxygen contents can give very different values."], "caution": "Some of these results are doubtful; see the notes after them.", "substrate": {"formula": "BaPd", "space_group": "Cmcm", "lattice_lengths_A": [4.395, 11.812, 4.611], "face": "(010)", "cells_in_the_ending": 1, "outer_planes_before_relaxing": "Ba, Pd at 0.8 Å, Pd at 2.5 Å", "bare_work_function_eV": 2.14}, "film": {"formula": "NiGe", "space_group": "Pnma", "lattice_lengths_A": [5.315, 3.426, 5.777], "face": "(101)", "cells_in_the_ending": 1, "outer_planes_before_relaxing": "Ge, Ni₂Ge at 0.8 Å, Ni₂Ge at 2.3 Å", "bare_work_function_eV": 4.83}, "fit": "3 cells of NiGe(101) on 4 of BaPd(010), with [1-1-1] along [100], in 81.1 Å² and 104 atoms; the film is strained by +2.8% and −2.3% in the plane and +0.3% along its normal", "values": {"work_of_separation_J_per_m2": 1.59, "shortest_distance_across_A": 2.43, "contact_potential_eV": 2.69}, "standard_errors": {}, "definitions": {"work_of_separation_J_per_m2": "The energy to part the interface into two relaxed slabs, with the film still strained.", "shortest_distance_across_A": "The shortest distance between an atom of the substrate and one of the film.", "contact_potential_eV": "The film's work function less the substrate's, on the bare faces that join."}, "search": ["the learned potential PET-MAD, with D3's dispersion, relaxed 32 placings of 2 pairs of endings, and has a work of separation of 1.80 J/m² for this one", "BaPd ends, before relaxing and in one cell of its face, in Ba, Pd at 0.8 Å, Pd at 2.5 Å", "NiGe ends, before relaxing and in one cell of its face, in Ge, Ni₂Ge at 0.8 Å, Ni₂Ge at 2.3 Å"], "other_endings": ["in the same DFT with NiGe ending in Ni₂Ge, Ge at 0.8 Å, Ge at 1.6 Å, Ni₂Ge at 2.4 Å, which ranks 0.29 J/m² behind: contact potential +2.59 eV and work of separation 1.40 J/m²"], "bonding": "shortest distance across 2.43 Å (Ge–Pd, the film's atom first); contacts within 1.17 times their covalent radii and 0.7 Å of both atoms' shortest: Ge–Pd 3.7 per nm² at 2.43–2.58 Å, Ni–Pd 1.2 per nm² at 2.96 Å, Ni–Ba 9.9 per nm² at 3.04–3.97 Å, Ge–Ba 7.4 per nm² at 3.11–3.79 Å", "structure": {"cell_A": [[-8.789, 0.0, 0.0], [-4.395, -9.222, 0.0], [0.0, 0.0, 35.84]], "symbols": "Ba Pd Pd Ba Ba Pd Pd Ba Ba Pd Pd Ba Ba Pd Pd Ba Ba Pd Pd Ba Ba Pd Pd Ba Ba Pd Pd Ba Ba Pd Pd Ba Ge Ge Ni Ni Ni Ni Ge Ge Ge Ge Ni Ni Ni Ni Ge Ge Ge Ge Ni Ni Ni Ni Ge Ge Ge Ge Ni Ni Ni Ni Ge Ge Ge Ge Ni Ni Ni Ni Ge Ge Ge Ge Ni Ni Ni Ni Ge Ge Ge Ge Ni Ni Ni Ni Ge Ge Ge Ge Ni Ni Ni Ni Ge Ge Ge Ge Ni Ni Ni Ni Ge Ge", "substrate_atoms": 32, "positions_from_the_learned_potential_A": [[-6.59, -3.45, 6.98], [-8.79, -1.14, 7.96], [-8.79, -3.45, 9.46], [-6.59, -1.15, 10.3], [-8.87, -3.46, 12.8], [-6.64, -0.72, 13.87], [-6.56, -3.31, 14.58], [-4.37, -1.09, 15.89], [-2.2, -3.45, 6.98], [-4.4, -1.14, 7.96], [-4.39, -3.45, 9.46], [-2.2, -1.15, 10.3], [-4.28, -3.47, 12.73], [-2.15, -1.27, 13.58], [-2.15, -3.47, 15.35], [-8.49, -1.6, 16.46], [-6.59, -8.06, 6.98], [-8.79, -5.75, 7.96], [-8.79, -8.06, 9.46], [-6.59, -5.76, 10.3], [-8.87, -8.01, 12.82], [-6.65, -5.77, 13.51], [-6.59, -8.08, 14.91], [-4.52, -5.48, 16.09], [-10.99, -8.06, 6.98], [-4.4, -5.75, 7.96], [-4.39, -8.06, 9.46], [-10.99, -5.76, 10.3], [-4.34, -8.06, 12.95], [-10.99, -5.85, 13.82], [-11.26, -7.95, 15.98], [-8.79, -5.8, 16.27], [-3.74, -3.97, 28.86], [-9.45, -5.33, 28.29], [-2.95, -6.18, 28.13], [-5.82, -3.13, 27.97], [-9.6, -7.11, 26.66], [-3.69, -4.08, 26.53], [-5.96, -4.93, 26.52], [-2.98, -6.25, 25.84], [-9.08, -5.48, 25.0], [-4.64, -3.71, 24.32], [-6.9, -4.57, 24.24], [-2.48, -4.59, 24.18], [-4.86, -5.49, 22.71], [-9.24, -5.5, 22.64], [-11.48, -6.32, 22.55], [-7.09, -4.59, 21.92], [-4.34, -3.88, 21.08], [-10.24, -5.27, 20.14], [-3.7, -6.06, 20.13], [-6.6, -2.93, 20.32], [-10.42, -7.23, 18.75], [-4.38, -3.73, 18.83], [-6.65, -4.58, 18.6], [-3.85, -7.85, 18.15], [-5.2, -7.05, 28.86], [-10.92, -8.41, 28.29], [-0.02, -0.03, 28.13], [-7.28, -6.21, 27.97], [-6.67, -0.97, 26.66], [-5.15, -7.16, 26.53], [-7.43, -8.01, 26.52], [-0.05, -0.1, 25.84], [-10.54, -8.55, 25.0], [-6.11, -6.78, 24.32], [-8.37, -7.64, 24.24], [-3.95, -7.66, 24.18], [-6.29, -8.55, 22.69], [-10.63, -8.56, 22.72], [-8.55, -0.21, 22.56], [-8.46, -7.63, 21.94], [-5.85, -6.86, 21.07], [-11.53, -8.14, 20.62], [-5.02, -8.94, 20.24], [-8.01, -6.0, 20.22], [-7.26, -0.6, 19.05], [-5.92, -6.82, 18.79], [-8.19, -7.9, 18.74], [-6.31, -8.59, 17.27], [-2.27, -0.9, 28.86], [-7.99, -2.26, 28.29], [-1.49, -3.1, 28.13], [-4.35, -0.06, 27.97], [-8.14, -4.04, 26.66], [-2.22, -1.01, 26.53], [-4.5, -1.86, 26.52], [-1.51, -3.17, 25.84], [-7.61, -2.4, 25.0], [-3.18, -0.64, 24.32], [-5.44, -1.49, 24.24], [-1.02, -1.52, 24.18], [-3.37, -2.41, 22.7], [-7.78, -2.41, 22.65], [-10.02, -3.29, 22.51], [-5.57, -1.54, 21.94], [-2.79, -0.77, 21.05], [-8.74, -1.97, 20.31], [-2.18, -2.98, 20.27], [-9.39, -9.1, 20.38], [-8.86, -3.82, 18.93], [-2.97, -1.01, 18.76], [-5.28, -1.66, 18.82], [-2.26, -3.24, 17.87]], "relaxed_positions_A": [[-6.59, -3.45, 6.98], [-8.79, -1.14, 7.96], [-8.79, -3.45, 9.46], [-6.59, -1.15, 10.3], [-8.88, -3.47, 12.8], [-6.65, -0.71, 13.91], [-6.56, -3.3, 14.57], [-4.35, -1.09, 15.9], [-2.2, -3.45, 6.98], [-4.4, -1.14, 7.96], [-4.39, -3.45, 9.46], [-2.2, -1.15, 10.3], [-4.26, -3.49, 12.73], [-2.15, -1.28, 13.61], [-2.16, -3.5, 15.39], [-8.47, -1.62, 16.51], [-6.59, -8.06, 6.98], [-8.79, -5.75, 7.96], [-8.79, -8.06, 9.46], [-6.59, -5.76, 10.3], [-8.87, -8.01, 12.83], [-6.64, -5.78, 13.54], [-6.58, -8.09, 14.95], [-4.53, -5.5, 16.12], [-10.99, -8.06, 6.98], [-4.4, -5.75, 7.96], [-4.39, -8.06, 9.46], [-10.99, -5.76, 10.3], [-4.36, -8.06, 12.96], [-10.98, -5.9, 13.9], [-11.27, -7.93, 16.02], [-8.77, -5.78, 16.3], [-3.77, -3.96, 28.91], [-9.48, -5.32, 28.33], [-2.98, -6.16, 28.17], [-5.85, -3.12, 28.01], [-9.63, -7.1, 26.7], [-3.72, -4.07, 26.57], [-5.99, -4.92, 26.57], [-3.01, -6.23, 25.88], [-9.11, -5.46, 25.04], [-4.67, -3.7, 24.36], [-6.94, -4.55, 24.28], [-2.51, -4.58, 24.23], [-4.87, -5.48, 22.77], [-9.24, -5.5, 22.71], [-11.49, -6.31, 22.58], [-7.07, -4.58, 21.96], [-4.35, -3.88, 21.12], [-10.24, -5.28, 20.15], [-3.68, -6.07, 20.16], [-6.6, -2.92, 20.36], [-10.43, -7.26, 18.77], [-4.38, -3.73, 18.88], [-6.65, -4.58, 18.62], [-3.86, -7.85, 18.2], [-5.24, -7.03, 28.91], [-10.95, -8.4, 28.33], [-0.05, -0.02, 28.17], [-7.31, -6.2, 28.01], [-6.7, -0.95, 26.7], [-5.18, -7.14, 26.57], [-7.46, -7.99, 26.57], [-0.08, -0.09, 25.88], [-10.57, -8.54, 25.04], [-6.14, -6.77, 24.36], [-8.4, -7.63, 24.28], [-3.98, -7.65, 24.23], [-6.3, -8.56, 22.75], [-10.62, -8.56, 22.78], [-8.54, -0.21, 22.6], [-8.44, -7.63, 21.97], [-5.86, -6.87, 21.12], [-11.53, -8.15, 20.67], [-5.01, -8.95, 20.3], [-8.0, -5.99, 20.28], [-7.26, -0.59, 19.1], [-5.91, -6.82, 18.85], [-8.18, -7.88, 18.76], [-6.31, -8.61, 17.31], [-2.31, -0.88, 28.91], [-8.02, -2.25, 28.33], [-1.52, -3.09, 28.17], [-4.38, -0.05, 28.01], [-8.17, -4.03, 26.7], [-2.25, -1.0, 26.57], [-4.53, -1.85, 26.57], [-1.54, -3.16, 25.88], [-7.64, -2.39, 25.04], [-3.21, -0.62, 24.36], [-5.47, -1.48, 24.28], [-1.05, -1.5, 24.23], [-3.36, -2.41, 22.75], [-7.78, -2.42, 22.72], [-10.02, -3.29, 22.53], [-5.56, -1.53, 21.98], [-2.8, -0.77, 21.08], [-8.75, -1.97, 20.34], [-2.17, -2.99, 20.32], [-9.38, -9.11, 20.4], [-8.87, -3.81, 18.96], [-2.98, -1.01, 18.8], [-5.29, -1.65, 18.81], [-2.24, -3.23, 17.9]], "largest_force_eV_per_A": 0.016}, "notes_on_the_results": {"known_limit": "The crystals have begun to react or mix, which the values include, where atoms have lost at least half of their shortest bonds to their own crystal and are bonded to the other: 1 Ge of NiGe (from Ni to Pd). Where a line on other endings gives only their values, their warnings weren't printed. Such an ending may have a field, charge in its bands, next to no gap or rearranged atoms, as about half of those in a test of junctions did.", "warnings": ["The interface has rearranged, moving an atom of Ge in NiGe by 1.9 Å. The work includes that, and another search could end elsewhere."]}, "run_times": ["structure search with the learned potential PET-MAD and D3 (104 atoms): 196 s on 16 vCPUs (AMD EPYC).", "r²SCAN+rVV10 relaxation of a slab in our DFT code, 4 runs (72 to 104 atoms): 71 to 269 s each on 16 vCPUs (AMD EPYC).", "r²SCAN+rVV10 single point of a slab in our DFT code, 4 runs (72 to 104 atoms): 96 to 217 s each on 16 vCPUs (AMD EPYC, Intel Xeon).", "r²SCAN+rVV10 relaxation of a slab in our DFT code (32 atoms): 32 s on 16 vCPUs (AMD EPYC).", "r²SCAN+rVV10 single point of a slab in our DFT code (32 atoms): 136 s on 16 vCPUs (Intel Xeon)."]}